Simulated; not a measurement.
{"step": "Zr(CH3O)(MeCp)2(CH3)* + H* → Zr(CH3O)(MeCp)2* + CH4*", "abbreviations": {"MeCp": "methylcyclopentadienyl, C6H7"}, "face": "ZrSi₂(021)", "about": "Part of a network of reactions for the thermal atomic layer deposition of ZrSi2 on itself. The slab was cut from the crystal at rev-vdW-DF2's lattice (a = 3.698, b = 14.789, c = 3.674 Å), and is 8.9 Å thick, with its lowest 56% of atoms held and Si outermost. In rev-vdW-DF2 it had the lowest surface energy, by only 2.8%, of 36 endings of 9 low-index faces that aren't polar, each in its smallest cell, at chemical potentials midway between those of the film's equilibria with its two neighbouring solids. In rev-vdW-DF2's tests of this slab with Cl, CO and an adatom, a finer k-mesh than the energies' moved an energy of adsorption by up to 0.02 eV (1.3%), a wider cell (where the site was the same) by 0.03 eV (2.3%), and more held layers by 0.10 eV (7.1%), where the percentages are of those energies' mean size. By rev-vdW-DF2's static energies this ending would take up more Si even at the film's Si-poor limit, so a lone fragment here binds to a face that would probably be partly covered.", "method": "Plane-wave PAW DFT in our DFT code. rev-vdW-DF2 made the structures and vibrations, from starts that learned potentials proposed, and r²SCAN+rVV10, optB88-vdW and RPBE are single points on those structures. optB88-vdW is close kin to rev-vdW-DF2, so their agreement shows little, and RPBE has no dispersion, so it binds large fragments too weakly. A star marks what is adsorbed. Each fragment is alone in its cell on a clean face, where a film that grows is crowded and rough. Energies are electronic, with no zero-point energy unless they say so. The slab is Zr30Si60, with its lowest 50 atoms held, in a cell of 1.53 nm² by 30 Å, with a dipole correction. Its k-mesh is 2×2 shifted for structures and 2×2 shifted for energies, which are extrapolated from a Gaussian smearing of 0.2 eV. Each energy had a search for lower electronic states. rev-vdW-DF2's also tested for a magnet, and the other methods have spin only where it found one. Wavenumbers are with the slab held still, so by the reduced mass the stretch of a bond to one of its atoms is too low, by up to about half where that atom is much the lighter. Reactants and products are each at their lowest found, and apart, from runs that aren't among those timed here. For a metal complex that any cycle doses, a whole silane, H2, O2, O3 and N2O, that is only among the forms in which it lands from the gas. Atoms count as bonded within 1.22 times the sum of their covalent radii plus 0.1 Å, and hollows of different stacking aren't told apart.", "search": "The learned potential PET-MAD began 18 scans and 40 guesses with the bonds half made, and refined the lowest, which it also tried at 24 other places. Another learned potential climbed from 32 copies of the lowest tops. DFT tried 2 of the lowest paths, and a lower one may exist. Moves between sites and conformers are taken to be faster than the step. One calculator jumped between all these structures, which is the likely cause of any warning on its trajectory's energy.", "known_errors": ["Against 15 barriers of small molecules on Ru, Rh, Ir and NiAl, derived from measurements (three are those of functionals that match molecular beams, one of them RPBE), the mean absolute error was 0.41 eV (46% of the mean size) in rev-vdW-DF2, 0.50 (55%) in r²SCAN+rVV10, 0.35 (39%) in optB88-vdW and 0.16 (18%) in RPBE. On average rev-vdW-DF2 put the 7 from the gas 0.56 eV (77%) too low, the 5 splittings on the surface 0.29 eV (31%) too low and the 3 recombinations 0.28 eV (22%) too high. In rev-vdW-DF2, 29 differences between them of over 0.2 eV (0.87 on average) were 58% off, and 86% had the right sign. So rev-vdW-DF2 missed our pass mark (0.2 eV and 25%, with differences under 50% off and 85% right in sign). RPBE met it. Trends between faces are barely tested. No measured case had a halogen, a precursor or a large ligand, or was on Mo or a silicide.", "In all 26 whole reactions that were checked against tabulated enthalpies (of metal halides, carbonyls and RuO₄), all four methods put the way from the gaseous precursor to the film too far uphill, by a mean 1.6 to 1.9 eV a molecule (47% to 57% of the mean size). Their spread doesn't show this error, and how it's shared among the steps is unknown.", "A random 162 steps were searched again on PET-MAD alone, about three times as hard and from another seed. In rev-vdW-DF2 its top was over 0.1 eV lower (about 14% of a typical barrier) in 24, and that much higher in 11. Only 10 of the lower ones were converged saddles that lead to the products, and those were at most 0.5 eV lower.", "As a test of the program alone, VASP made r²SCAN+rVV10 single points on the same structures for 1099 steps of smaller fragments without spin. Its barriers differed from our DFT code's by a mean 0.004 eV (0.6% of their mean size), and by at most 0.03."], "outcome": "The top is a saddle that was converged on DFT's forces, with a negative curvature along its mode. DFT relaxations from its two sides gave the structures before and after it. Those could stop at 0.05 eV/Å, so either may be a shelf and no true minimum. It's the highest point of a path of several stages, not all of which DFT followed.", "top_above_the_reactants_eV": {"rev-vdW-DF2": 1.63, "r²SCAN+rVV10": 1.82, "optB88-vdW": 1.61, "RPBE": 1.41, "range": "0.41 eV, 25% of their mean size (0.21 eV without RPBE)"}, "reaction_energy_eV": {"rev-vdW-DF2": -0.37, "r²SCAN+rVV10": -0.22, "optB88-vdW": -0.38, "RPBE": -0.14, "range": "0.24 eV, 86% of their mean size (0.16 eV without RPBE)", "signs": "agree"}, "rates": {"about": "By transition-state theory, at kT/h over the highest in free energy of the top and the two sides, with no tunnelling, diffusion or count of equivalent paths. Where two fragments meet, a constant is per site, and is to be multiplied by both coverages. The adsorbate's atoms vibrate harmonically on a rigid slab, with imaginary modes and those under 50 cm⁻¹ raised to that, which understates the entropy of what is loosely bound.", "°C": [200, 300, 400], "forward": {"rev-vdW-DF2_zero_point_change_to_the_top_eV": -0.07, "rev-vdW-DF2_prefactor_over_the_top_at_300_°C_per_s": "2.8e+13", "log10_rate_constant_per_s": {"rev-vdW-DF2": [-3.2, -0.2, 1.8], "r²SCAN+rVV10": [-5.3, -1.9, 0.4], "optB88-vdW": [-3.1, -0.1, 2.0], "RPBE": [-0.9, 1.7, 3.5], "range": [4.4, 3.6, 3.1], "range_without_RPBE": [2.2, 1.8, 1.6]}}, "backward": {"rev-vdW-DF2_zero_point_change_to_the_top_eV": -0.16, "rev-vdW-DF2_prefactor_over_the_top_at_300_°C_per_s": "1.4e+11", "log10_rate_constant_per_s": {"rev-vdW-DF2": [-8.4, -5.0, -2.6], "r²SCAN+rVV10": [-8.8, -5.3, -2.9], "optB88-vdW": [-8.4, -5.0, -2.6], "RPBE": [-3.6, -1.1, 0.7], "range": [5.2, 4.2, 3.6], "range_without_RPBE": [0.4, 0.3, 0.3]}}}, "in_rev-vdW-DF2": {"apart": {"Zr(CH3O)(MeCp)2(CH3)*": "C to 1 Si and 1 Zr; H to 1 Zr", "H*": "H to 1 Si and 1 Zr", "Zr(CH3O)(MeCp)2*": "Zr to 2 Si and 1 Zr; O to 1 Si", "CH4*": "no bond to the slab"}, "along_the_path": {"before": {"eV_against_the_top_on_the_structures_mesh": -0.83, "parting_Zr1–C2_Å": 2.31, "forming_C2–H37_Å": 3.23, "bonded": "H to 1 Si and 1 Zr"}, "top": {"eV_against_the_top_on_the_structures_mesh": 0.0, "parting_Zr1–C2_Å": 2.44, "forming_C2–H37_Å": 1.49, "bonded": "H to 1 Si"}, "after": {"eV_against_the_top_on_the_structures_mesh": -0.74, "parting_Zr1–C2_Å": 2.79, "forming_C2–H37_Å": 1.12, "bonded": "no bond to the slab"}}, "at_the_top": {"bonds_to_the_slab_Å": {"H37–Si(s)": [1.84]}, "own_bonds_Å": {"Zr1–C2": 2.44, "Zr1–H5": 2.29, "Zr1–C10": 2.58, "C6–C10": 1.49, "Zr1–C11": 2.5, "C10–C11": 1.42, "Zr1–C13": 2.51, "C11–C13": 1.43, "Zr1–C15": 2.53, "C13–C15": 1.41, "Zr1–C17": 2.55, "C10–C17": 1.42, "C15–C17": 1.43, "Zr1–C23": 2.56, "C19–C23": 1.5, "Zr1–C24": 2.52, "C23–C24": 1.42, "Zr1–C26": 2.51, "C24–C26": 1.42, "Zr1–C28": 2.5, "C26–C28": 1.41, "Zr1–C30": 2.51, "C23–C30": 1.42, "C28–C30": 1.42, "Zr1–O36": 1.97, "C32–O36": 1.4}, "bader_charge_e": 0.2, "bader_charges_e": {"Zr1": 2.11, "C2": -0.41, "C6": 0.05, "C10": -0.08, "C11": -0.19, "C13": -0.16, "C15": -0.15, "C17": -0.15, "C19": 0.04, "C23": -0.12, "C24": -0.16, "C26": -0.14, "C28": -0.14, "C30": -0.18, "C32": 0.56, "O36": -1.16}, "work_function_eV": {"clean": 4.93, "with_it": 3.55}, "largest_move_of_a_slab_atom_Å": 0.06, "wavenumbers_cm-1": "1185i 27 32 39 42 50 53 59 69 88 104 118 131 133 153 167 176 186 198 233 248 261 268 296 301 326 331 341 346 358 376 471 553 598 599 604 615 629 631 659 777 785 787 792 831 831 841 843 884 888 929 930 965 969 981 1010 1016 1020 1022 1037 1040 1065 1068 1076 1117 1136 1142 1219 1223 1229 1230 1247 1347 1349 1362 1367 1386 1387 1395 1397 1399 1411 1425 1432 1433 1440 1444 1447 1451 1479 1488 2697 2877 2927 2937 2939 2941 2942 2993 2997 3015 3023 3023 3086 3086 3114 3114 3121 3124 3129 3140", "structure_Å": "Zr1 0.00 0.00 3.96; C2 1.56 0.98 2.36; H3 1.46 2.02 1.99; H4 2.39 0.48 1.84; H5 1.94 1.09 3.42; C6 1.45 -2.05 6.52; H7 1.89 -3.02 6.81; H8 2.22 -1.28 6.64; H9 0.64 -1.83 7.23; C10 0.95 -2.10 5.12; C11 -0.39 -2.35 4.71; H12 -1.23 -2.56 5.38; C13 -0.43 -2.38 3.28; H14 -1.30 -2.59 2.65; C15 0.86 -2.09 2.81; H16 1.17 -2.01 1.77; C17 1.71 -1.90 3.95; H18 2.77 -1.65 3.91; C19 -3.47 -1.13 4.28; H20 -3.30 -1.98 3.61; H21 -4.52 -0.81 4.12; H22 -3.39 -1.47 5.32; C23 -2.56 0.02 3.99; C24 -2.10 1.00 4.92; H25 -2.26 0.97 5.99; C26 -1.45 2.04 4.20; H27 -0.99 2.93 4.62; C28 -1.46 1.69 2.83; H29 -1.04 2.27 2.01; C30 -2.13 0.44 2.70; H31 -2.32 -0.10 1.77; C32 0.87 1.64 6.64; H33 -0.11 2.15 6.77; H34 1.11 1.12 7.58; H35 1.64 2.42 6.47; O36 0.86 0.75 5.56; H37 0.61 0.47 1.33; Si(s) 0.07 0.13 -0.40"}}, "notes": ["Zr(CH3O)(MeCp)2(CH3)* is taken as it lands from the gas, with no full bond from its Zr to the slab. A form with one may be much lower, and may be the one in which it lands on another face.", "Whatever has over nine atoms other than H is in a wider cell than the rest. Each energy is taken against its own cell's clean slab."], "run_times": ["a search for a fragment's poses with the learned potential PET-MAD (126 atoms): 1,315 s on 16 vCPUs (Intel Xeon).", "a search for a step's saddles with the learned potential PET-MAD (127 atoms): 2,681 s on 16 vCPUs (Intel Xeon).", "rev-vdW-DF2 search for a saddle and its ends in our DFT code, with the learned potential PET-MAD choosing the steps (127 atoms): 2,009 s on 16 vCPUs (Intel Xeon).", "rev-vdW-DF2 relaxation of a slab in our DFT code (90 atoms): 52 s on 16 vCPUs (AMD EPYC).", "rev-vdW-DF2 single point on a slab in our DFT code, with a search for lower electronic states, 3 runs (90 to 127 atoms): 37 to 785 s each on 16 vCPUs (AMD EPYC, Intel Xeon).", "r²SCAN+rVV10 single point on a slab in our DFT code, with a search for lower electronic states, 2 runs (90 to 127 atoms): 166 to 193 s each on 16 vCPUs (AMD EPYC, Intel Xeon).", "optB88-vdW single point on a slab in our DFT code, with a search for lower electronic states, 2 runs (90 to 127 atoms): 37 to 48 s each on 16 vCPUs (AMD EPYC).", "RPBE single point on a slab in our DFT code, with a search for lower electronic states, 2 runs (90 to 127 atoms): 56 to 107 s each on 16 vCPUs (Intel Xeon).", "searches for saddles and their ends with a learned potential, and not DFT (127 atoms): 31 s on one shared H100.", "rev-vdW-DF2 force constants of an adsorbate by finite differences in our DFT code, 7 runs (127 atoms): 628 to 1,186 s each on 16 vCPUs (AMD EPYC, Intel Xeon)."]}